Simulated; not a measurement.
{"property": "binding energies and charge levels of a defect pair", "host": "4H-SiC", "formula": "SiC", "space_group": "P6_3mc", "defect": "Ga on a site of Si next to an interstitial C", "symbol": "Ga_Si–C_i", "method": "The defects' values and the gaps are calculated by DFT, and not measured. The main ones are the hybrid HSE06's, with r²SCAN's beside them where those were obtained. The program is the DFT code, a plane-wave PAW code, at 420 eV, with one mean-value k-point in each supercell. In every functional the cell is held at r²SCAN's lattice, and the host's sites and the distances between them are r²SCAN's. At each charge r²SCAN relaxed many starts in the small cell (sites, bonds made or broken, spins and random moves), and the best of those in the main cell. HSE06 then relaxed the best few at the charges that might be stable, with further starts where a carrier might settle on one atom. In the main cell the lowest states' energies add r²SCAN's change from that k-point to a 2×2×2 mesh. Charged cells have Kumagai and Oba's correction (Phys. Rev. B 89, 195205), by our own code, with the static permittivity. Band edges are the perfect crystal's in the same functional, a hybrid's from a coarse mesh plus r²SCAN's change to a fine one, and they aren't shifted to the measured gap. As a check of the size, r²SCAN's lowest structures were relaxed again in the large cell. There is no spin–orbit coupling, dispersion term or vibrational energy. Each run's spin is collinear and fixed. Open shells with no net spin were tried only on dangling bonds in a covalent crystal, or where some moments had turned over by themselves. Holes on separate anions were mostly tried only with parallel spins, so their net spin is undecided.", "known_error": "Against 60 measured levels of pairs, most of them in Si and none a deep one in an oxide, this method's HSE06 missed by 0.09 eV on average and by at most 0.42, so close levels or spins may be in the wrong order, and 14 of the 60 came out metastable or at or beyond a band's edge. Against 18 measured binding energies HSE06 missed by 0.21 eV on average and by at most 0.74, nearly always binding too strongly. Other functionals' values weren't checked against measurements. Levels in wide-gap oxides and nitrides are probably less sure, since they move with the share of exact exchange. The large cell moved about 95% of r²SCAN's levels and bindings by 0.09 eV or less, though it tends to move a layered host's further. Searching 61 defects again, with three times the random moves, found a lower state in HSE06 for 5 of them, by 0.2 to 0.5 eV, and at 7 of 183 stable charges.", "definitions": "The two parts are nearest neighbours of their kinds of site, and an interstitial lies beside its partner or on an atom beside it. A binding energy is the separate parts' energy less the pair's, so it's positive where they attract. At a fixed charge the parts share it in the cheapest way that their counted states allow, which may leave a hole (h⁺) or an electron (e⁻) to the crystal. At a given Fermi level each has its own stable charge, and electrons come and go at that level. A neutral defect is the lowest of its neutral state and its charged ones with their carriers given to the crystal, at the band's edge or self-trapped. Each charge has the lowest sites, shape and spin that were found for it, so a level may join states on unlike sites. Levels are thermodynamic. Stable charges, structures and unlabelled values are HSE06's. A level at or just beyond an edge is of a localised state, and may lie inside the real gap, above all where HSE06's is too narrow. Another functional's values are for the same charges, from its own valence band, and may lie outside its own gap. They're left out where no such state was obtained in it, or its lowest isn't counted. A state isn't counted if a carrier has over 30% of its weight spread on the far half of the atoms, so shallow, hydrogen-like levels are missing, and such a donor or acceptor shows as charged across the gap. Nor is one in which the host breaks down at an extreme charge, by joining its anions with more holes than the parts bring or by further atoms leaving their sites, though most that have a milder charge's shape do count, as do most pairs with v_O at +2. Such states weren't searched in full. A state's energy is its cell's less the perfect cell's, with its electrons exchanged at the valence band's top and no reservoir for its atoms. Its nearest atoms are in Å from its middle. An atom's moment is the spin in its share of the cell, which can be a neighbour's dangling bond's. A small v is a vacancy.", "notes_with_values_in_HSE06_unless_they_name_another_method": ["Some of these results are doubtful; see the notes after them."], "band_gap_eV": {"HSE06": 3.14, "r2SCAN": 2.6}, "binding_energies": {"at_fixed_charge": [{"reaction": "Ga_Si(-1) + C_i(+2) → Ga_Si–C_i(+1)", "binding_eV": {"HSE06": 1.44, "r2SCAN": 1.38, "r2SCAN_in_the_large_cell": 1.36}}, {"reaction": "Ga_Si(-1) + C_i(+1) → Ga_Si–C_i(0)", "binding_eV": {"HSE06": 0.86, "r2SCAN": 0.78, "r2SCAN_in_the_large_cell": 0.77}}, {"reaction": "Ga_Si(-1) + C_i(0) → Ga_Si–C_i(-1)", "binding_eV": {"HSE06": 0.38, "r2SCAN": 0.25, "r2SCAN_in_the_large_cell": 0.22}}], "by_fermi_level_in_HSE06": [{"fermi_level": "the valence band's top", "reaction": "Ga_Si(0) + C_i(+2) + e⁻ → Ga_Si–C_i(+1)", "binding_eV": {"HSE06": 1.21}}, {"fermi_level": "mid-gap", "reaction": "Ga_Si(-1) + C_i(0) → Ga_Si–C_i(0) + e⁻", "binding_eV": {"HSE06": 0.86}}, {"fermi_level": "the conduction band's bottom", "reaction": "Ga_Si(-1) + C_i(-2) → Ga_Si–C_i(-1) + 2 e⁻", "binding_eV": {"HSE06": -0.58}}], "between_neutral_defects_in_HSE06": {"binding_eV": {"HSE06": 2.2}, "with_their_carriers_in_the_crystal": []}}, "stable_charges_in_HSE06": [1, 0, -1], "charge_transition_levels": [{"transition": "(+1/0)", "above_valence_band_eV": {"HSE06": 1.57, "r2SCAN": 1.23, "r2SCAN_in_the_large_cell": 1.22}, "below_conduction_band_in_HSE06_eV": 1.57}, {"transition": "(0/-1)", "above_valence_band_eV": {"HSE06": 2.04, "r2SCAN": 1.68, "r2SCAN_in_the_large_cell": 1.67}, "below_conduction_band_in_HSE06_eV": 1.1}], "levels_at_or_just_beyond_an_edge_in_HSE06": [{"transition": "(+3/+1)", "above_valence_band_eV": {"HSE06": -0.06, "r2SCAN": -0.51, "r2SCAN_in_the_large_cell": -0.5}, "below_conduction_band_in_HSE06_eV": 3.2}], "parts_alone": {"Ga_Si": {"stable_charges_in_HSE06": [0, -1], "charge_transition_levels": [{"transition": "(0/-1)", "above_valence_band_eV": {"HSE06": 0.23, "r2SCAN": 0.11}, "below_conduction_band_in_HSE06_eV": 2.91}]}, "C_i": {"stable_charges_in_HSE06": [2, 1, 0, -1, -2], "charge_transition_levels": [{"transition": "(+2/+1)", "above_valence_band_eV": {"HSE06": 0.99, "r2SCAN": 0.63, "r2SCAN_in_the_large_cell": 0.63}, "below_conduction_band_in_HSE06_eV": 2.15}, {"transition": "(+1/0)", "above_valence_band_eV": {"HSE06": 1.56, "r2SCAN": 1.15, "r2SCAN_in_the_large_cell": 1.11}, "below_conduction_band_in_HSE06_eV": 1.58}, {"transition": "(0/-1)", "above_valence_band_eV": {"HSE06": 2.54, "r2SCAN": 2.18, "r2SCAN_in_the_large_cell": 2.23}, "below_conduction_band_in_HSE06_eV": 0.6}, {"transition": "(-1/-2)", "above_valence_band_eV": {"HSE06": 2.78, "r2SCAN": 2.41, "r2SCAN_in_the_large_cell": 2.27}, "below_conduction_band_in_HSE06_eV": 0.36}]}}, "states": [{"method": "HSE06, with r²SCAN's change to the finer mesh in its energy", "charge": 3, "stable_for_fermi_levels_eV": null, "net_spin_μB": 0, "structure": "One Ga lies 0.69 Å from a 4-fold site of Si, with 4 C at 1.85 to 2.23 Å. One C lies between the sites, with 2 C at 1.31 to 1.33 Å and 1 Ga at 2.01 Å. Those two atoms are 2.01 Å apart. Of the host's other atoms, these have drawn apart: Si–C from 1.88 to 2.60 Å.", "energy_eV": {"HSE06": -3392.024}, "of_which_Kumagai_Oba_correction_eV": 1.701}, {"method": "HSE06, with r²SCAN's change to the finer mesh in its energy", "charge": 2, "stable_for_fermi_levels_eV": null, "net_spin_μB": 1, "structure": "One Ga lies 0.91 Å from a 4-fold site of Si, with 3 C at 1.85 to 1.90 Å and 2 Si at 2.59 Å. One C lies between the sites, with 2 C at 1.39 to 1.40 Å and 1 Ga at 1.90 Å. Those two atoms are 1.90 Å apart. Its largest moments, in μB, are 0.33 on C and 0.10 on C.", "energy_eV": {"HSE06": -3391.577}, "of_which_Kumagai_Oba_correction_eV": 0.844}, {"method": "HSE06, with r²SCAN's change to the finer mesh in its energy", "charge": 1, "stable_for_fermi_levels_eV": [0.0, 1.57], "net_spin_μB": 0, "structure": "One Ga lies on a 4-fold site of Si, with 5 C at 1.95 to 2.46 Å. One C lies 0.66 Å from a 4-fold site of C, with 1 C at 1.24 Å, 1 Si at 1.80 Å and 1 Ga at 2.11 Å. Those two atoms are 2.11 Å apart. Of the host's other atoms, these have drawn apart: Si–C from 1.89 to 2.81 Å.", "energy_eV": {"HSE06": -3392.149}, "of_which_Kumagai_Oba_correction_eV": 0.242, "nearest_atoms": ["C -0.73 -0.42 -0.63", "Ga 0.73 0.42 0.63", "C -1.38 -0.81 0.35", "Si -0.97 -0.56 -2.42", "C 2.15 -0.67 -0.13", "C 0.50 2.19 -0.13", "C 0.49 0.28 2.57", "Si -2.80 0.38 0.70", "Si -1.07 -2.62 0.70"], "next_state_found": {"method": "HSE06, with r²SCAN's change to the finer mesh in its energy", "higher_by_eV": {"HSE06": 0.05}, "net_spin_μB": 0, "structure": "One Ga lies on a 4-fold site of Si, with 5 C at 1.95 to 2.52 Å. One C lies 0.62 Å from a 4-fold site of C, with 1 C at 1.24 Å and 2 Si at 1.88 to 1.89 Å. Those two atoms are 2.52 Å apart. Of the host's other atoms, these have drawn apart: Si–C from 1.89 to 2.61 Å and Si–C from 1.89 to 2.59 Å."}}, {"method": "HSE06, with r²SCAN's change to the finer mesh in its energy", "charge": 0, "stable_for_fermi_levels_eV": [1.57, 2.04], "net_spin_μB": 1, "structure": "One Ga lies on a 4-fold site of Si, with 5 C at 1.96 to 2.20 Å. One C lies 0.67 Å from a 4-fold site of C, with 1 C at 1.28 Å, 2 Si at 1.79 to 1.97 Å and 1 Ga at 2.20 Å. Those two atoms are 2.20 Å apart. Of the host's other atoms, these have drawn apart: Si–C from 1.88 to 2.81 Å. Its largest moments, in μB, are 0.29 on C and 0.29 on C.", "energy_eV": {"HSE06": -3390.583}, "of_which_Kumagai_Oba_correction_eV": 0, "nearest_atoms": ["C 0.32 -0.96 -0.43", "Ga -0.32 0.96 0.43", "C -0.96 -0.97 -0.43", "Si 1.52 -1.97 0.44", "C -0.32 0.74 2.38", "C -1.98 1.70 -0.30", "C 1.34 1.70 -0.30", "Si -0.32 -0.97 -2.30", "C 2.94 -1.02 -0.25"], "next_state_found": {"method": "HSE06, with r²SCAN's change to the finer mesh in its energy", "higher_by_eV": {"HSE06": 0.04}, "net_spin_μB": 1, "structure": "One Ga lies on a 4-fold site of Si, with 5 C at 1.96 to 2.34 Å. One C lies 0.70 Å from a 4-fold site of C, with 1 C at 1.28 Å, 1 Si at 1.73 Å and 1 Ga at 2.11 Å. Those two atoms are 2.11 Å apart. Of the host's other atoms, these have drawn apart: Si–C from 1.89 to 2.81 Å. Its largest moments, in μB, are 0.56 on C."}}, {"method": "HSE06, with r²SCAN's change to the finer mesh in its energy", "charge": -1, "stable_for_fermi_levels_eV": [2.04, 3.14], "net_spin_μB": 0, "structure": "One Ga lies on a 4-fold site of Si, with 5 C at 1.97 to 2.15 Å. One C lies 0.72 Å from a 4-fold site of C, with 1 C at 1.34 Å, 2 Si at 1.78 to 1.87 Å and 1 Ga at 2.15 Å. Those two atoms are 2.15 Å apart. Of the host's other atoms, these have drawn apart: Si–C from 1.88 to 2.82 Å.", "energy_eV": {"HSE06": -3388.54}, "of_which_Kumagai_Oba_correction_eV": 0.08, "nearest_atoms": ["C 0.34 -0.91 -0.45", "Ga -0.34 0.91 0.45", "C -1.01 -0.92 -0.45", "Si 1.45 -1.95 0.48", "Si -0.34 -0.95 -2.19", "C -2.00 1.71 -0.25", "C -0.34 0.73 2.41", "C 1.33 1.71 -0.25", "C 2.91 -1.04 -0.20"], "next_state_found": {"method": "HSE06, with r²SCAN's change to the finer mesh in its energy", "higher_by_eV": {"HSE06": 0.29}, "net_spin_μB": 0, "structure": "One Ga lies on a 4-fold site of Si, with 5 C at 1.96 to 2.30 Å. One C lies 0.93 Å from a 4-fold site of C, with 1 C at 1.34 Å, 2 Si at 1.76 to 2.01 Å and 1 Ga at 2.07 Å. Those two atoms are 2.07 Å apart. Of the host's other atoms, these have drawn apart: Si–C from 1.89 to 2.68 Å."}}, {"method": "HSE06, with r²SCAN's change to the finer mesh in its energy", "charge": -2, "stable_for_fermi_levels_eV": null, "net_spin_μB": 1, "structure": "One Ga lies on a 4-fold site of Si, with 5 C at 1.98 to 2.17 Å. One C lies 0.96 Å from a 4-fold site of C, with 1 C at 1.40 Å, 3 Si at 1.72 to 2.22 Å and 1 Ga at 2.17 Å. Those two atoms are 2.17 Å apart. Of the host's other atoms, these have drawn apart: Si–C from 1.89 to 2.79 Å. Its largest moments, in μB, are 0.36 on C and 0.21 on C.", "energy_eV": {"HSE06": -3385.137}, "of_which_Kumagai_Oba_correction_eV": 0.49}, {"method": "HSE06, with r²SCAN's change to the finer mesh in its energy", "charge": -3, "stable_for_fermi_levels_eV": null, "net_spin_μB": 0, "structure": "One C lies between the sites, with 1 C at 1.46 Å and 3 Si at 1.69 to 1.98 Å. One Ga lies on a 4-fold site of Si, with 4 C at 1.90 to 2.01 Å. Those two atoms are 2.92 Å apart. Of the host's other atoms, these have drawn apart: C–Si from 1.89 to 2.84 Å.", "energy_eV": {"HSE06": -3381.656}, "of_which_Kumagai_Oba_correction_eV": 1.2}], "search": {"charges_tried": [-3, -2, -1, 0, 1, 2, 3, 4, 5], "r2SCAN_relaxations_in_the_small_cell": 535, "r2SCAN_relaxations_in_the_main_cell": 50, "HSE06_relaxations": 28}, "host_crystal": {"lattice": "relaxed in r²SCAN", "primitive_cell_Å": ["3.0775 0.0000 0.0000", "-1.5388 2.6652 0.0000", "0.0000 0.0000 10.0765"], "atoms_Å": ["Si 0.0000 0.0000 10.0762", "Si 0.0000 0.0000 5.0380", "Si 0.0000 1.7768 2.5194", "Si 1.5388 0.8884 7.5577", "C 0.0000 0.0000 1.8885", "C 0.0000 0.0000 6.9268", "C 0.0000 1.7768 4.4143", "C 1.5388 0.8884 9.4526"], "static_permittivity_in_r2SCAN_xx_yy_zz": [9.7, 9.7, 10.4], "supercells": {"small": {"atoms": 96, "nearest_image_Å": 10.7}, "main": {"atoms": 160, "nearest_image_Å": 12.3, "matrix": [[0, 4, 0], [2, -1, -1], [-5, -2, 0]], "k_point": [0.188, 0.145, 0.25]}, "large": {"atoms": 320, "nearest_image_Å": 15.9}}}, "notes_on_the_results": {"notes_with_values_in_HSE06_unless_they_name_another_method": ["C_i(0) has another spin within 0.1 eV, so its spin is undecided."]}, "run_times": ["search of many r²SCAN relaxations, four at a time, in the small cell, 14 runs (96 to 97 atoms): 536 to 1,683 s each on 16 vCPUs (AMD EPYC).", "r²SCAN relaxation, in the main cell, 51 runs: 28 to 143 s each on 8 vCPUs (AMD EPYC, Intel Xeon).", "HSE06 band edges, in the primitive cell (8 atoms): 8 s on 32 vCPUs (AMD EPYC).", "r²SCAN band edges, in the primitive cell, 2 runs (8 atoms): 6 to 10 s each on 32 vCPUs (AMD EPYC).", "HSE06 relaxation, in the main cell, 29 runs: 5 to 13 s each on one H100.", "r²SCAN single point, in the main cell on 2×2×2 k-points, 41 runs: 32 to 99 s each on 16 vCPUs (AMD EPYC, Intel Xeon).", "r²SCAN single point, in the main cell, 19 runs: 19 to 65 s each on 8 vCPUs (AMD EPYC, Intel Xeon).", "r²SCAN relaxation, in the large cell: 31 s on 32 vCPUs (AMD EPYC).", "r²SCAN relaxation, in the large cell, 4 runs: 5 to 7 s each on one H100."]}